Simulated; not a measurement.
{"formula": "CsKLi4Sb2", "space_group": "Pmm2", "property": "orbital make-up of the electronic states", "method": {"name": "r²SCAN+rVV10, with Löwdin's projections of the states", "program": "our DFT code", "known_error": "In our tests on 61 crystals, our DFT code and VASP agreed within 0.05 eV on a centre and 1 point on a share nine times in ten, but another choice of orbitals often changes a share by 10 to 60% of itself, and typically moves a centre by 0.1 eV, or by 0.3 for an early metal's d and 0.7 for a metal's p."}, "notes": ["Our DFT code projects the states on free atoms' orbitals, made orthogonal by Löwdin's method, and our own script averages over energy, so counts and shares are approximate.", "A shell's centre is the mean energy of the middle 80% of its filled states, over all its element's atoms, and its marks are the means around their 10% and 90% points. Its count includes its share of the bonds, so a formally empty shell has one too.", "Energies are from the valence-band top, and states are counted down to −17 eV. A shell may have gaps between its marks, so its centre is a mean and needn't be a level. Weight in a distant band can pull a mark far out, and the centre too.", "The shares of the highest filled and the lowest empty state are means over any states that are degenerate with them. Those within 0.3 eV can differ, since a flatter band nearby can outweigh that state.", "The empty d shell of Cs isn't projected on, so the other atoms' shares take in part of that weight.", "These states are calculated without spin–orbit coupling, which would split Cs 5p and Sb 5p.", "The remaining notes are on the crystal's structure and ground state.", "Without spin–orbit coupling, a narrow gap in r²SCAN+rVV10 of a compound of Sb, Te, Hg or Tl can be too wide as well as too narrow."], "caution": "Some of these results are doubtful; see the notes after them.", "values": {"filled_shells": {"Cs 5p": {"electrons_per_atom": 6.0, "centre_eV": -9.47, "lower_mark_eV": -9.6, "upper_mark_eV": -9.0}, "K 3p": {"electrons_per_atom": 6.0, "centre_eV": -15.18, "lower_mark_eV": -15.2, "upper_mark_eV": -15.1}, "Sb 5s": {"electrons_per_atom": 1.7, "centre_eV": -8.05, "lower_mark_eV": -8.5, "upper_mark_eV": -7.5}, "Sb 5p": {"electrons_per_atom": 4.9, "centre_eV": -1.19, "lower_mark_eV": -2.1, "upper_mark_eV": -0.5}}, "shares_within_0.3_eV_of_the_valence_band_top_percent": {"Sb 5p": 94, "the rest": 5}, "shares_within_0.3_eV_of_the_conduction_band_bottom_percent": {"Sb 5s": 17, "Sb 5p": 9, "the rest": 74}, "shares_of_the_highest_filled_state_percent": {"Sb 5p": 97, "the rest": 3}, "shares_of_the_lowest_empty_state_percent": {"Sb 5s": 22, "Sb 5p": 4, "the rest": 74}}, "structure": {"cell": {"a": 4.776, "b": 7.326, "c": 6.76}, "sites": [["Cs", "1a", 0, 0, 0], ["K", "1d", 0.5, 0.5, 0.2079], ["Li", "2g", 0, 0.1922, 0.5151], ["Li", "2h", 0.5, 0.3107, 0.6944], ["Sb", "1b", 0, 0.5, 0.7628], ["Sb", "1c", 0.5, 0, 0.4565]], "relaxed_in": "r²SCAN+rVV10", "starting_structure": "a calculated one from the Open Quantum Materials Database"}, "ground_state": {"method": "r²SCAN+rVV10", "program": "our DFT code", "energy_above_hull_meV_per_atom": 12, "magnetic_order": "none"}, "notes_on_the_results": {"notes": ["The highest energy at which Cs 5p holds most of the states is −9.30 eV, and the next band begins 0.85 eV above that. The highest energy at which K 3p holds most of the states is −15.10 eV, and the next band begins 5.40 eV above that.", "The rest of the states lies in shells that aren't named, such as most elements' outer s, or in no orbital, as between the atoms. At the conduction-band bottom it is so large that the named shells are a poor description. Most metals' empty p shells aren't projected on, so their neighbours' counts and shares take in part of that weight."]}, "run_times": {"this_property": ["Our DFT code, r²SCAN+rVV10 single point with density of states (8 atoms, 96 k-points, 768-point k-mesh for the density of states): 40 s on 16 vCPUs (Intel Xeon)."]}}